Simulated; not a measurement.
{"formula": "Zr3Ni6As5", "space_group": "Pmmn", "property": "plasma frequency and Fermi velocity", "method": {"name": "r²SCAN", "program": "The DFT code and BoltzTraP2 26.3.1", "known_error": "In our tests on 28 metals, its plasma frequencies missed the measured ones by 13% in the median and were mostly too high, most of all in the magnets Fe and FeSn, at 1.7 and 2.6 times the measured."}, "notes": ["BoltzTraP2 interpolated the bands from 1620 irreducible k-points. The sums over the Fermi surface are at 300 K, without spin–orbit coupling. The plasma frequency is Drude's, unscreened. All electrons are taken to have one mean free path λ, which isn't calculated. Correlations that make electrons heavier are left out."], "structure": {"origin_choice": 2, "cell": {"a": 3.742, "b": 11.521, "c": 9.43}, "sites": [["Zr", "2a", 0.25, 0.25, 0.2431], ["Zr", "4e", 0.25, 0.5909, 0.2536], ["Ni", "2b", 0.25, 0.75, 0.0235], ["Ni", "2b", 0.25, 0.75, 0.5103], ["Ni", "4e", 0.25, 0.083, 0.4993], ["Ni", "4e", 0.25, 0.57, 0.8886], ["As", "2a", 0.25, 0.25, 0.6466], ["As", "4e", 0.25, 0.1223, 0.9737], ["As", "4e", 0.25, 0.5823, 0.6488]], "relaxed_in": "r²SCAN", "starting_structure": "a calculated one from the Alexandria database"}, "values": {"plasma_frequency_eV": 2.61, "rms_fermi_velocity_1e5_m_per_s": 2.82, "resistivity_times_mean_free_path_1e-16_ohm_m2": 21.9, "lowest_plasma_frequency_eV": 1.98, "highest_plasma_frequency_eV": 3.34, "resistivity_times_mean_free_path_along_best_axis_1e-16_ohm_m2": 14.1, "resistivity_times_mean_free_path_along_worst_axis_1e-16_ohm_m2": 34.2}, "ground_state": {"method": "r²SCAN", "program": "dft", "energy_above_hull_meV_per_atom": 23, "magnetic_order": "none"}, "notes_on_the_results": {"notes": ["The plasma frequency is 3.34 eV along a, 2.32 along c and 1.98 along b, with a root mean square of 2.61. On their own k-mesh, these sums have 0.48 states per eV and atom at the Fermi level.", "The resistivity times λ is 14.1 × 10⁻¹⁶ Ω m² along a, 27.0 along c and 34.2 along b, with a harmonic mean of 21.9."]}, "run_times": {"this_property": ["r²SCAN single point with band energies, 13 runs (28 atoms, 126 k-points): from 17 s (bands at 46 k-points) to 5.9 min (bands at 320 k-points) on 16 vCPUs, summing to 25 min.", "BoltzTraP2, band interpolation and Boltzmann transport, 5 runs (28 atoms, 13 bands): from 3 s (252 irreducible k-points) to 14 s (1,620 irreducible k-points) on 4 vCPUs (AMD EPYC), summing to 30 s.", "Together these used 6.7 vCPU-hours."]}}